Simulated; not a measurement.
{"material": "amorphous SiO₂/largely crystalline HfO₂ with an oxide layer of 75% Pm and 25% Sn", "family": "dipole layers between amorphous silica and largely crystalline hafnia", "design": {"dopant": "Sn", "codopant": "Pm", "share": 75}, "added_cations_1e14_per_cm2": {"Pm": 5.44, "Sn": 1.81}, "method": "Learned potentials made this structure. NEP89 quenched the two films, and PET-MAD relaxed them, and then, with every mass set to 25 u, melted the middle of the stack at 5000 K, held it at 3200 K for 4.5 ps, cooled it to 1400 K in 9 ps and then to 100 K, and relaxed it. r²SCAN in our DFT code at 500 eV (PAW, Γ point, dipole correction) then relaxed it for up to 12 steps, towards 0.12 eV/Å. Atoms tagged 0 stayed where the potentials put them, and those tagged 2 moved as one body. The undoped stacks' and crystalline oxides' values were calculated beforehand in our DFT code, with the same PAW files. A threshold shift is the vacuum step of a blank, which is the same stack with a layer of HfO₂, less this stack's. The learned potential is poor for open 4f shells, so it melted La in place of Pm, and only the DFT relaxation tells the two apart. There Pm is trivalent, with its 4f electrons held in the core, so their levels are left out of the gap.", "check_against_measurements": "This method missed its check: for six elements, differences between mean shifts were 0.32 V off, where 0.25 was allowed and predicting no change gives 0.44. That supports a large change's direction, and not its size. The other quantities are unchecked. No measured shift was compared for Pm. No measured shift was compared for Sn.", "limits": "There is no silicon channel, gate metal or fixed charge, and the layer was put at the interface by hand. The potentials have no explicit long-range electrostatics. PET-MAD's energies favour large dipoles more than r²SCAN's do, so it probably exaggerates differences between layers. The slab's free faces can set its gap. The melt's height is fixed by an assumed volume for each oxide, which the added thickness mostly repeats.", "note": "This is one small glass. Its step scatters from glass to glass by 0.6 to 1.2 V, depending on the layer, so only the mean of many is a prediction. A state's shares are as our DFT code divides it among the atoms, and another division would give other shares.", "caution": "Some of these results are doubtful; see the notes after them.", "zero_of_the_shifts": "The blank only adds HfO₂ to HfO₂, which should shift nothing, yet its vacuum step lies 0.26 ± 0.05 V from that of the stack with no layer, for an unknown cause. So the zero of these shifts is unsure by about that much, and those from the blank were mostly more negative than the measured ones.", "threshold_shift_of_all_cells_V": {"mean": -0.425, "standard_error": 0.08, "cells": 123, "mean_from_the_stack_with_no_layer": -0.168}, "r2SCAN": {"vacuum_step_hafnia_less_silica_eV": -1.028, "slab_gap_eV": 3.67, "highest_filled_state_shares": {"O": 0.96, "Si": 0.01, "Hf": 0.01, "Pm": 0.01, "Sn": 0.01}, "lowest_empty_state_shares": {"O": 0.58, "Si": 0.01, "Hf": 0.16, "Pm": 0.04, "Sn": 0.21}, "threshold_shift_V": -0.827, "largest_force_left_eV_per_angstrom": 0.686, "dopants": {"Pm": {"effective_coordination_number": 6.07, "oxygen_bond_angstrom": 2.399, "share_of_its_oxygens_on_Si": 0.56, "share_of_its_oxygens_on_Hf": 0.44}, "Sn": {"effective_coordination_number": 4.96, "oxygen_bond_angstrom": 2.018, "share_of_its_oxygens_on_Si": 0.09, "share_of_its_oxygens_on_Hf": 0.91}}, "Si_O_Si_bridges": 42, "oxygens_on_one_Si": 12, "O_O_bonds": 0}, "structure_from_the_learned_potentials": {"cell_angstrom": [10.5, 10.5, 29.0], "elements": "O O O O O O O O O O Si O O Si O Si O Si Si Si O O Si O Si Si O O O O O O O O O Si Si Si Si O O O O Si Si Si Si O O O O O O Si O Si Si Si O Si Si O O O Si O O O O O O O Hf O O Hf O O O Hf Hf O Hf O Hf Hf Hf Hf O Hf O O Hf O O O Hf Hf Hf O O O O O O O O O O O O Hf Hf O Hf Hf O O O Hf O O Hf O O O O O Hf O O O O O O Hf O O Hf O O O O Hf O O Pm Pm O O O O O Pm Pm O Pm O O Pm O O O Sn Sn", "tags": "000000101001100110010111001110000001011111110011010100101011101010111111111211222211112211212122112222211112221211221211111121212122122122112222111111111111111111111", "positions_angstrom": [[5.554, 1.892, 6.035], [6.562, 4.452, 5.526], [10.26, 9.547, 7.472], [0.335, 1.472, 8.591], [4.855, 10.169, 7.399], [3.696, 0.195, 5.058], [7.915, 6.868, 12.221], [0.95, 10.071, 5.145], [3.912, 8.516, 13.23], [6.982, 8.707, 7.5], [5.445, 3.518, 6.329], [5.066, 7.516, 15.883], [6.523, 9.77, 12.436], [2.313, 3.588, 5.962], [0.058, 5.784, 7.738], [3.433, 7.226, 9.332], [4.616, 5.428, 12.157], [0.138, 5.9, 6.123], [1.889, 1.726, 8.195], [3.475, 3.064, 15.85], [4.656, 7.613, 8.304], [1.861, 7.235, 8.867], [2.885, 8.406, 11.988], [6.322, 6.065, 14.043], [2.177, 0.62, 5.519], [10.296, 10.442, 8.801], [8.662, 5.75, 14.718], [4.729, 0.783, 11.126], [7.863, 3.357, 9.216], [8.821, 9.131, 5.442], [3.919, 3.954, 5.871], [5.776, 3.847, 7.919], [0.394, 7.495, 5.773], [2.238, 0.575, 7.127], [6.264, 9.827, 5.259], [6.154, 10.467, 11.059], [7.304, 8.705, 5.887], [4.579, 1.874, 9.911], [0.569, 6.272, 9.224], [2.109, 6.984, 12.133], [8.65, 0.598, 8.909], [6.299, 5.416, 10.021], [3.529, 8.364, 10.512], [1.221, 5.589, 12.026], [7.601, 5.665, 5.969], [6.919, 4.729, 8.723], [7.561, 1.737, 9.426], [10.192, 0.76, 12.377], [7.612, 5.646, 7.591], [3.738, 5.707, 9.726], [9.173, 5.46, 5.522], [1.792, 9.604, 12.275], [2.057, 3.175, 7.51], [10.387, 9.056, 5.929], [0.383, 9.794, 10.118], [5.102, 0.3, 5.915], [4.833, 4.962, 10.676], [5.566, 8.991, 8.265], [1.092, 5.22, 10.406], [0.238, 9.928, 11.759], [7.746, 5.614, 13.333], [7.103, 7.134, 5.432], [7.904, 4.138, 12.76], [1.957, 2.213, 5.096], [9.393, 7.184, 11.598], [1.336, 4.87, 5.613], [6.034, 9.444, 9.774], [9.763, 8.667, 12.118], [1.719, 4.727, 13.271], [9.796, 7.017, 10.007], [3.087, 1.63, 9.298], [5.944, 1.561, 9.0], [6.482, 1.029, 16.27], [2.062, 3.317, 16.685], [8.32, 7.113, 20.2], [1.303, 7.182, 22.409], [6.766, 1.752, 18.257], [10.305, 3.734, 19.546], [8.303, 5.816, 23.885], [10.053, 4.517, 23.514], [4.806, 1.933, 22.412], [4.806, 5.814, 23.881], [10.11, 5.783, 19.702], [8.205, 4.677, 20.014], [1.537, 3.145, 18.669], [8.317, 8.329, 18.468], [6.551, 9.766, 23.511], [6.556, 4.52, 23.512], [3.208, 2.087, 14.632], [6.566, 0.274, 19.736], [6.552, 8.293, 22.119], [3.329, 4.054, 19.389], [1.302, 1.931, 22.413], [1.22, 6.911, 20.378], [1.302, 8.622, 23.934], [8.301, 0.564, 23.888], [4.745, 8.504, 17.529], [10.102, 0.347, 19.696], [10.051, 9.768, 23.512], [3.054, 3.043, 22.128], [10.053, 3.043, 22.126], [8.3, 8.623, 23.931], [4.807, 3.373, 23.938], [1.312, 9.668, 19.347], [3.038, 1.613, 18.539], [4.802, 6.702, 20.257], [10.143, 1.741, 18.079], [4.8, 0.564, 23.884], [10.053, 8.293, 22.122], [3.053, 8.294, 22.122], [1.242, 1.637, 20.293], [8.303, 7.181, 22.407], [2.896, 6.054, 19.676], [9.976, 7.177, 18.128], [4.802, 7.182, 22.407], [3.054, 4.517, 23.514], [9.704, 9.742, 17.79], [1.304, 5.812, 23.882], [6.95, 2.62, 15.24], [6.608, 5.902, 19.767], [7.343, 1.186, 10.991], [8.771, 4.29, 17.162], [1.309, 8.38, 17.245], [1.326, 5.23, 18.522], [8.304, 3.374, 23.938], [8.364, 1.661, 20.26], [10.05, 5.764, 21.926], [10.043, 2.336, 15.127], [8.303, 1.931, 22.414], [4.722, 9.719, 19.507], [1.302, 3.371, 23.941], [3.046, 0.515, 21.927], [3.115, 7.414, 18.243], [3.053, 5.766, 21.928], [10.049, 0.515, 21.928], [2.953, 0.171, 19.847], [4.803, 8.622, 23.935], [6.55, 0.516, 21.928], [8.483, 3.172, 18.779], [5.299, 10.271, 15.352], [1.3, 0.563, 23.886], [6.555, 5.765, 21.924], [6.556, 3.044, 22.125], [3.052, 9.769, 23.512], [3.123, 9.493, 16.933], [10.22, 6.059, 12.415], [0.141, 4.885, 15.605], [3.704, 6.11, 14.078], [5.009, 1.692, 20.311], [6.659, 9.655, 17.838], [4.657, 3.366, 10.494], [0.878, 9.901, 15.798], [6.744, 7.023, 18.081], [6.672, 4.859, 16.105], [2.975, 10.388, 14.679], [6.092, 4.325, 18.549], [8.447, 2.011, 13.345], [4.696, 2.337, 16.767], [1.37, 6.994, 15.903], [6.515, 8.535, 14.236], [4.198, 4.493, 15.611], [8.145, 0.143, 15.459], [8.312, 9.69, 19.96], [4.77, 2.829, 18.71], [9.952, 0.702, 16.249]]}, "structure_after_r2SCAN": {"cell_angstrom": [10.5, 10.5, 29.0], "elements": "O O O O O O O O O O Si O O Si O Si O Si Si Si O O Si O Si Si O O O O O O O O O Si Si Si Si O O O O Si Si Si Si O O O O O O Si O Si Si Si O Si Si O O O Si O O O O O O O Hf O O Hf O O O Hf Hf O Hf O Hf Hf Hf Hf O Hf O O Hf O O O Hf Hf Hf O O O O O O O O O O O O Hf Hf O Hf Hf O O O Hf O O Hf O O O O O Hf O O O O O O Hf O O Hf O O O O Hf O O Pm Pm O O O O O Pm Pm O Pm O O Pm O O O Sn Sn", "tags": "000000101001100110010111001110000001011111110011010100101011101010111111111211222211112211212122112222211112221211221211111121212122122122112222111111111111111111111", "positions_angstrom": [[5.554, 1.892, 6.035], [6.562, 4.452, 5.526], [10.26, 9.547, 7.472], [0.335, 1.472, 8.591], [4.855, 10.169, 7.399], [3.696, 0.195, 5.058], [8.007, 6.549, 12.16], [0.95, 10.071, 5.145], [3.756, 7.989, 13.265], [6.982, 8.707, 7.5], [5.445, 3.518, 6.329], [5.13, 6.482, 15.365], [6.382, 9.554, 12.424], [2.313, 3.588, 5.962], [0.058, 5.784, 7.738], [3.481, 7.096, 9.298], [4.676, 5.828, 12.071], [0.138, 5.9, 6.123], [1.889, 1.726, 8.195], [3.638, 2.274, 15.228], [4.656, 7.613, 8.304], [1.91, 7.12, 8.871], [2.807, 7.98, 11.965], [6.619, 5.17, 13.633], [2.177, 0.62, 5.519], [10.296, 10.442, 8.801], [8.902, 5.04, 14.532], [4.699, 0.739, 11.133], [7.844, 3.339, 9.228], [8.821, 9.131, 5.442], [3.919, 3.954, 5.871], [5.776, 3.847, 7.919], [0.394, 7.495, 5.773], [2.238, 0.575, 7.127], [6.264, 9.827, 5.259], [6.089, 10.379, 11.096], [7.304, 8.705, 5.887], [4.566, 1.914, 10.004], [0.615, 6.16, 9.189], [2.006, 6.593, 12.012], [8.657, 0.601, 8.951], [6.327, 5.414, 10.031], [3.598, 8.102, 10.577], [1.155, 5.19, 11.85], [7.601, 5.665, 5.969], [6.919, 4.729, 8.723], [7.534, 1.717, 9.464], [10.321, 0.495, 12.313], [7.612, 5.646, 7.591], [3.785, 5.552, 9.618], [9.173, 5.46, 5.522], [1.83, 9.258, 12.226], [2.057, 3.175, 7.51], [10.387, 9.056, 5.929], [0.426, 9.682, 10.042], [5.102, 0.3, 5.915], [4.872, 4.997, 10.705], [5.566, 8.991, 8.265], [1.058, 4.951, 10.222], [0.33, 9.669, 11.684], [8.146, 5.04, 13.073], [7.103, 7.134, 5.432], [8.429, 3.693, 12.265], [1.957, 2.213, 5.096], [9.455, 6.977, 11.539], [1.336, 4.87, 5.613], [6.005, 9.412, 9.77], [9.82, 8.441, 12.068], [1.69, 4.211, 12.972], [9.86, 6.896, 9.964], [3.097, 1.717, 9.309], [5.911, 1.608, 9.061], [6.6, 0.198, 15.649], [2.206, 2.317, 16.068], [8.493, 6.002, 19.534], [1.446, 6.068, 21.76], [6.954, 0.735, 17.592], [10.482, 2.697, 19.041], [8.446, 4.702, 23.236], [10.197, 3.403, 22.865], [4.949, 0.819, 21.763], [4.949, 4.699, 23.232], [10.21, 4.709, 19.041], [8.278, 3.521, 19.564], [1.658, 2.102, 18.054], [8.488, 7.294, 17.85], [6.695, 8.652, 22.862], [6.699, 3.406, 22.863], [3.448, 1.438, 13.889], [6.755, -0.781, 19.11], [6.695, 7.179, 21.47], [3.437, 3.074, 18.707], [1.446, 0.817, 21.764], [1.345, 5.786, 19.712], [1.445, 7.508, 23.285], [8.444, -0.55, 23.24], [4.932, 7.736, 16.879], [10.233, -0.718, 19.099], [10.194, 8.653, 22.863], [3.197, 1.928, 21.479], [10.197, 1.929, 21.477], [8.443, 7.508, 23.282], [4.95, 2.259, 23.29], [1.388, 8.545, 18.785], [3.161, 0.629, 17.967], [4.949, 5.612, 19.612], [10.311, 0.774, 17.521], [4.943, -0.55, 23.235], [10.197, 7.179, 21.473], [3.196, 7.18, 21.473], [1.383, 0.526, 19.657], [8.446, 6.067, 21.758], [3.039, 5.073, 18.948], [10.197, 6.22, 17.482], [4.946, 6.067, 21.758], [3.198, 3.403, 22.865], [9.854, 8.77, 17.169], [1.447, 4.698, 23.233], [7.0, 1.948, 14.835], [6.762, 4.813, 19.15], [7.314, 1.06, 11.012], [8.991, 3.655, 16.936], [1.389, 7.571, 16.751], [1.379, 4.184, 17.74], [8.447, 2.26, 23.29], [8.505, 0.573, 19.621], [10.194, 4.65, 21.278], [10.095, 1.758, 14.895], [8.447, 0.816, 21.765], [4.905, 8.686, 18.906], [1.446, 2.257, 23.293], [3.189, -0.599, 21.278], [3.269, 6.477, 17.602], [3.196, 4.652, 21.279], [10.192, -0.599, 21.28], [3.076, -0.939, 19.128], [4.946, 7.507, 23.286], [6.694, -0.599, 21.279], [8.636, 2.162, 18.229], [5.347, 9.158, 15.212], [1.443, -0.552, 23.237], [6.698, 4.651, 21.275], [6.699, 1.93, 21.476], [3.195, 8.654, 22.863], [3.182, 8.749, 16.709], [10.205, 5.754, 12.289], [0.287, 4.155, 15.503], [3.374, 5.482, 14.08], [5.204, 0.667, 19.647], [6.888, 8.593, 17.311], [4.705, 3.372, 10.74], [1.072, 9.168, 15.292], [6.966, 5.926, 17.438], [6.81, 4.221, 15.667], [3.144, 9.856, 14.553], [6.196, 3.287, 17.931], [8.525, 1.636, 13.098], [4.721, 1.324, 16.128], [1.599, 6.212, 15.35], [6.023, 7.458, 13.354], [4.333, 3.731, 15.202], [8.326, -0.506, 14.928], [8.489, 8.587, 19.38], [4.871, 1.812, 18.081], [10.106, -0.079, 15.669]]}, "notes_on_the_results": {"known_limit": "Where our DFT code holds a lanthanide's 4f shell in the core, it uses pslibrary's PAW files with an added f projector. That projector was set by agreement with VASP, so a repeat in VASP isn't wholly independent. "}, "run_times": ["melt and quench of 2 cells with the learned potential PET-MAD, 64 runs (165 atoms): 2,199 to 6,314 s each on 4 vCPUs (AMD EPYC, Intel Xeon).", "r²SCAN relaxation in our DFT code, 126 runs (165 atoms): 157 to 1,215 s each on 16 vCPUs (AMD EPYC, Intel Xeon).", "HSE06 single point in our DFT code, 4 runs (165 atoms): 413 to 1,012 s each on 16 vCPUs (AMD EPYC, Intel Xeon)."]}